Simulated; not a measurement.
{"formula": "AgNb2S4", "space_group": "P3m1", "property": "magnetic moments under pressure", "method": {"name": "r²SCAN+rVV10, from cells of slightly less and more volume with the shape and atoms relaxed, at 0 K", "program": "dft", "known_error": "In our tests of r²SCAN on three strongly magnetic metals, the net moment's fall with pressure was within 12% of the measured one in two of them, but three times too small in YFe₂, and in 29 crystals whose d ln m/d ln V was 1 or more, another meta-GGA found no magnetic order in half, and typically differed by a factor of two in the rest."}, "notes": ["Its molecules, chains or layers are only weakly bound to one another, so the modulus, and any slope per GPa, is rough."], "caution": "The crystal's structure or ground state is in some doubt; see the notes after the results.", "structure": {"cell": {"a": 3.369, "c": 13.389}, "sites": [["Ag", "1a", 0, 0, 0], ["Nb", "1a", 0, 0, 0.254], ["Nb", "1b", "1/3", "2/3", 0.7047], ["S", "1a", 0, 0, 0.5922], ["S", "1a", 0, 0, 0.8207], ["S", "1b", "1/3", "2/3", 0.1366], ["S", "1b", "1/3", "2/3", 0.3668]], "relaxed_in": "r²SCAN+rVV10", "starting_structure": "a calculated one from the Materials Project"}, "values": {"log_moment_slope_with_log_volume": null, "hydrostatic_bulk_modulus_GPa": 62.4}, "ground_state": {"method": "r²SCAN+rVV10", "program": "dft", "energy_above_hull_meV_per_atom": 12, "magnetic_order": "ferromagnetic", "kind_of_order_is_decided_in_this_method": false}, "notes_on_the_results": {"notes": ["With 2% less and more volume (steps of 0.02 in ln V), and the shape and atoms relaxed, in the same magnetic order, the pressure changes by +1.41 and −1.09 GPa, which is a bulk modulus of 62.4 GPa. Each 1% of volume changes a by 0.22% and c by 0.55%.", "The moments are too weak for a slope, at 0.024 μB per atom. From the squeezed cell to the stretched one, the integral of the spin density's size is 0.026, 0.024 and 0.022 μB per atom.", "The remaining notes are on the crystal's structure and ground state.", "DFT often gives a metal weak moments that the real one lacks, so this one's may not be real."]}, "run_times": {"this_property": ["r²SCAN+rVV10 relaxation in a fixed cell, 8 runs (7 atoms, 900 k-points, spin-polarised): from 16 s (1 step) to 54 s (5 steps) on 16 vCPUs (AMD EPYC), summing to 4.6 min."]}}